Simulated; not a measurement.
{"formula": "Cs2LiCrI6", "space_group": "P-3m1", "property": "magnetic ordering temperature, exchange couplings and magnons", "method": {"name": "r²SCAN+U+rVV10 (U = 1 eV on Cr) fit to collinear orders' energies, with a classical Monte Carlo", "program": "The DFT code and UppASD 6.0.2", "known_error": "On oxides and fluorides with a U it was mostly too low, and came within a quarter of the measured ordering temperature for 7 of 9 in our first test but only 1 of 11 in a second, where it gave 0.1 to 2 times the measured one, and it was far too high for a ferromagnetic iodide."}, "notes": ["These values belong to the calculated collinear order, which may well not be the real one, and another order would have others.", "The couplings are from the energies of collinear orders, with the relaxed crystal held. 10 runs were made, in cells of up to 40 atoms. The k-meshes have 8 to 18 points.", "The model leaves out anisotropy, which can hold a collinear order against a small gain.", "The Curie–Weiss temperature is much rougher than an ordering temperature, and can have the wrong sign where couplings compete.", "A coupling's neighbours are the number of such pairs that an atom of its first site has, on average.", "With the same couplings, quantum spins S would have mean-field and Curie–Weiss temperatures (S + 1)/S times as large as these classical ones.", "With a U the couplings and magnons may still be too strong. Classical spins order too low, which can hide that in the temperature.", "The values leave out spin–orbit coupling.", "The remaining notes are on the crystal's structure and ground state.", "In our tests on five chlorides and bromides, the gap in r²SCAN with a U was up to 1.5 eV too narrow.", "r²SCAN+U+rVV10 can choose the wrong magnetic order, or give one to a crystal that really has none."], "caution": "Some of these results are doubtful; see the notes after them.", "values": {"neel_temperature_K": null, "mean_field_temperature_K": null, "curie_weiss_temperature_K": -27, "model_keeps_the_order": false, "magnon_bandwidth_meV": null, "mean_spins_with_what_they_induce_μB": {"Cr": 3.0}, "chief_couplings": [{"pair": "Cr–Cr", "distance_Å": 6.85, "neighbours": 2, "spins": "opposed", "J_meV": 0.06}, {"pair": "Cr–Cr", "distance_Å": 8.04, "neighbours": 6, "spins": "67% opposed", "J_meV": -1.17}]}, "structure": {"cell": {"a": 8.036, "c": 6.849}, "sites": [["Cs", "2d", "1/3", "2/3", 0.2556], ["Li", "1a", 0, 0, 0], ["Cr", "1b", 0, 0, 0.5], ["I", "6i", 0.1626, 0.8374, 0.7326]], "relaxed_in": "r²SCAN+U+rVV10 (U = 1 eV on Cr)", "starting_structure": "a calculated one, made by putting other elements into a structure from the Materials Project or the Crystallography Open Database and relaxing it with the learned potential PET-OMat"}, "ground_state": {"method": "r²SCAN+U+rVV10", "program": "dft", "energy_above_hull_meV_per_atom": 0, "magnetic_order": "antiferromagnetic"}, "notes_on_the_results": {"notes": ["They are fitted to E = −Σ J e·e over pairs of unit vectors, so a positive J favours parallel spins. There are 2 couplings, out to 8.0 Å, which take in those of longer bonds. The fit misses the energies by 0.05 meV per spin, where those energies span 4.8 meV per spin.", "All of one atom's couplings add up to: Cr +2.22 meV. In such a sum each counts as positive where it favours this order. In the model, parallel spins lie 4.6 meV per spin above this order, with the structure held.", "Cooled in UppASD, the model ends in a spiral or canted state, 0.71 meV per spin below this order. That gain is 38.9% of the cooled state's energy. In that state the Cr–Cr pairs at 8.04 Å that are parallel in this order have a mean cosine of −0.50, and the Cr–Cr pairs at 8.04 Å that are opposed in this order have a mean cosine of −0.50.", "In a classical Monte Carlo (UppASD) the cooled state orders at 5.7 K, against 14 K in mean field. Since that state isn't the collinear order that was calculated, neither of its temperatures is given as a value."]}, "run_times": {"this_property": ["r²SCAN+U+rVV10 single point, 8 runs (spin-polarised): from 12 s (20 atoms, 18 k-points) to 31 s (40 atoms, 8 k-points) on 16 vCPUs (Intel Xeon), summing to 2.6 min.", "r²SCAN+U+rVV10 single point, 2 runs (20 atoms, 18 k-points, spin-polarised): 38 to 43 s each on 4 vCPUs (Intel Xeon).", "UppASD, classical Heisenberg Monte Carlo temperature scan with the model's ground state (2 spins and 8 couplings per cell, supercells of some thousands of spins): 19 s on 16 vCPUs (Intel Xeon).", "Together these used 52 vCPU-minutes."]}}